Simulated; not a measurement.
{"formula": "Ra2AmTaO6", "space_group": "R-3", "property": "magnetic ground state among collinear orders", "method": {"name": "r²SCAN", "program": "dft", "known_error": "On compounds of Ce, Yb and the actinides in our tests, it told rightly whether a magnet has a net moment or is an antiferromagnet in 29 of 41, and gave moments to 30 of 43 that have no magnetic order."}, "notes": ["The moments are spins alone, and a site's is that within a sphere whose radius is about 0.4 of its atom's shortest bond.", "Nearly all the compounds of Am and Ra from which the hull is built are copies of like elements' compounds, so a missing competing phase is likelier than usual.", "A partly filled 5f shell has several states in r²SCAN, and a calculation can end in one that is up to 0.1 eV per atom above the lowest, with another gap and another ranking of the magnetic orders. An order of the 5f electrons can distort a crystal far more here than it really does: in our tests it strained a cubic one by 3.5%. In our tests against measurement, r²SCAN bound trivalent americium too weakly, by about 0.8 eV for each Am atom, and tetravalent by 0.4. So it can make americium divalent where it really isn't.", "The moments on americium are the spins alone, without the orbital moment. In trivalent americium, the usual kind, the orbital moment cancels the spin, so americium may really have no moment.", "r²SCAN puts the filled 5f levels of americium too high and the empty ones too low, so the real gap may be much wider than r²SCAN's, as it was by 1.5 to 2 eV in our tests of three dioxides.", "With spin–orbit coupling a gap in r²SCAN is usually too narrow, so it needn't be nearer the real one than the gap without."], "caution": "Some of these results are doubtful; see the notes after them.", "values": {"magnetic_order": "ferromagnetic", "kind_of_order_is_decided_in_this_method": false, "net_moment_μB_per_formula_unit": 6.0, "magnetisation_T": 0.43, "site_moments_μB": {"Am": 5.37}, "with_spin_orbit": {"sizes_of_spin_moments_μB": {"Am": 5.17}, "net_spin_moment_μB_per_formula_unit": 5.82}, "without_it_on_the_same_k_points": {"sizes_of_spin_moments_μB": {"Am": 5.37}, "net_spin_moment_μB_per_formula_unit": 6.0}, "list_of_orders": [{"order": "spins opposed in half of the Am–Am pairs at 6.11 Å and half at 6.17 Å", "energy_meV_per_magnetic_atom": -1.0}, {"order": "parallel spins", "energy_meV_per_magnetic_atom": 0}, {"order": "spins opposed in half of the Am–Am pairs at 6.11 Å and all at 6.17 Å", "energy_meV_per_magnetic_atom": 0.3}, {"order": "spins opposed in all of the Am–Am pairs at 6.11 Å and none at 6.17 Å", "energy_meV_per_magnetic_atom": 0.4}]}, "structure": {"cell": {"a": 6.148, "c": 14.889}, "sites": [["Ra", "6c", 0, 0, 0.2509], ["Am", "3a", 0, 0, 0], ["Ta", "3b", 0, 0, 0.5], ["O", "18f", 0.0274, 0.5003, 0.2447]], "relaxed_in": "r²SCAN", "starting_structure": "a guess, made by putting other elements into another crystal's structure, with its cell estimated from like compounds, by learned potentials and a fit to DFT's volumes"}, "ground_state": {"method": "r²SCAN", "program": "dft", "energy_above_hull_meV_per_atom": 0}, "notes_on_the_results": {"notes": ["The values with spin–orbit coupling rest on a further run, with no atom moved and the spins started at 55° to c. All the others leave it out.", "By their coarse meshes of k-points, the list's energies can be several meV off.", "The crystal's relaxation began in space group I4/m with 10 atoms in the primitive cell, and didn't keep that symmetry.", "The magnetic order is undecided, since an order that lay near or below parallel spins in rougher runs has no final run on this structure. The values are for the lowest that has one.", "This is the lowest state found from four collinear starts. The list's distances and energies, per Am, are from rougher runs with fewer k-points, on the structure to which parallel spins first relaxed. With the two compared states relaxed and with the full k-points, the best other state lies 2.5 meV per Am higher.", "Parallel spins gain 13.4 meV per Am by a distortion that changes the crystal's symmetry, to which an opposed order led. Much of that gain may come from another filling of the f orbitals, and not from the atoms' moves.", "The starting and relaxed structures are both distorted forms of one more symmetric crystal, but about different axes of it. The given structure, and any values by direction, are those of one domain of that distortion. A mixture of domains, or warmth, could average the distortion out.", "Another order, which lay 0.3 meV per Am above parallel spins in the rougher runs, has no final run on this state's structure. So their lead may be smaller."]}}